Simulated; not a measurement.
{"formula": "LiYbAs", "space_group": "Pnma", "property": "Bader charges", "method": {"name": "r²SCAN, with Bader's analysis of the density", "program": "our DFT code", "known_error": "In our tests on over 100 crystals, our DFT code's and VASP's mean charges of an element differed by 0.01 e in the median, and by about 0.3 e at most, in perchlorates, where our DFT code's match a calculation with all the electrons."}, "notes": ["A Bader charge is not an oxidation state: in a salt it's usually smaller, and in an alloy it also counts how the atoms share the space.", "Our own script averages the atoms' charges, and gives any maximum of the density on a bond between two like atoms of a non-metal or metalloid to those atoms.", "Electrons between the atoms, as in an electride, count as an atom's unless the density has a maximum there.", "The values leave out spin–orbit coupling.", "The remaining notes are on the crystal's structure and ground state.", "A real form can lie above another if it is made at high pressure or temperature. DFT can also misrank two forms, as r²SCAN puts rutile above anatase, and hcp Co above bcc.", "r²SCAN binds trivalent Yb too weakly, by about 0.6 eV for each Yb atom beyond its usual error, and divalent YbCl₂ by 0.4, in our tests against measurement."], "caution": "The crystal's structure or ground state is in some doubt; see the notes after the results.", "structure": {"cell": {"a": 7.106, "b": 4.242, "c": 7.906}, "sites": [["Li", "4c", 0.1469, 0.25, 0.0662], ["Yb", "4c", 0.0192, 0.25, 0.6943], ["As", "4c", 0.2651, 0.25, 0.3937]], "relaxed_in": "r²SCAN", "starting_structure": "a calculated one from the Materials Project"}, "values": {"mean_charges_e": {"Li": 0.85, "Yb": 1.33, "As": -2.18}, "mean_basin_volumes_Å3": {"Li": 3.5, "Yb": 18.0, "As": 38.0}}, "ground_state": {"method": "r²SCAN", "program": "our DFT code", "energy_above_hull_meV_per_atom": 9, "magnetic_order": "none"}, "notes_on_the_results": {"notes": ["The remaining notes are on the crystal's structure and ground state.", "The crystal lies 9 meV per atom above another structure of this formula, one from our own calculations in space group P-62m.", "r²SCAN puts ytterbium's filled 4f states too high, which often closes a gap. In that functional the crystal's electrons nearly fill whole bands, so the real one may well be a semiconductor.", "Spin–orbit coupling takes the ground state's density of states at the Fermi level from 0.19 to 3.85 per eV per atom. So large a change may come from a sharp peak, and is then unreliable."]}, "run_times": {"this_property": ["Our DFT code, r²SCAN single point with Bader charges (12 atoms, 400 k-points): 18 s on 16 vCPUs (AMD EPYC)."]}}